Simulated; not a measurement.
{"formula": "RbLiPaS3", "space_group": "P2_1/m", "property": "band gap", "method": {"name": "HSE06, without phonons or spin–orbit coupling", "program": "dft", "known_error": "We have no test on such magnets, and in our tests on four magnetic dioxides of actinides HSE06 missed the measured gap by 0.3 eV on average."}, "notes": ["Whether the gap is direct is judged in the zone of the magnetic cell, which is twice as large as the crystal's primitive cell and folds its bands.", "Spin–orbit coupling, which is left out, splits a partly filled f shell, and may change this gap markedly.", "The remaining notes are on the crystal's structure and ground state.", "Few compounds of Pa have been made, so a missing competing phase is likelier than usual.", "A partly filled 5f shell has several states in r²SCAN, and a calculation can end in one that is up to 0.1 eV per atom above the lowest, with another gap and another ranking of the magnetic orders.", "r²SCAN puts the filled 5f levels of protactinium too high and the empty ones too low, so the real gap may be much wider than r²SCAN's.", "r²SCAN+rVV10 can choose the wrong magnetic order, or give one to a crystal that really has none."], "caution": "The crystal's structure or ground state is in some doubt; see the notes after the results.", "values": {"band_gap_eV": 2.13, "gap_type": "indirect, but nearly direct", "least_direct_gap_eV": 2.14, "band_gap_with_spin_orbit_eV": null}, "structure": {"cell": {"a": 8.883, "b": 4.14, "c": 9.216, "beta": 106.48}, "sites": [["Rb", "2e", 0.2067, 0.25, 0.2555], ["Li", "2e", 0.078, 0.25, 0.5934], ["Pa", "2e", 0.6807, 0.25, 0.1574], ["S", "2e", 0.1277, 0.25, 0.8676], ["S", "2e", 0.5327, 0.25, 0.8446], ["S", "2e", 0.8034, 0.25, 0.4546]], "relaxed_in": "r²SCAN+rVV10", "starting_structure": "a calculated one from the Alexandria database"}, "ground_state": {"method": "r²SCAN+rVV10", "program": "dft", "energy_above_hull_meV_per_atom": 30, "band_gap_eV": 0.66, "band_gap_with_spin_orbit_eV": 0.5, "magnetic_order": "antiferromagnetic"}, "notes_on_the_results": {"notes": ["HSE06 with spin–orbit coupling isn't set up here for magnets. The change that the coupling makes in r²SCAN+rVV10 would leave a gap of 1.97 eV, but what it does to this partly filled shell there needn't hold in HSE06.", "The remaining notes are on the crystal's structure and ground state.", "The crystal lies 30 meV per atom above another structure of this formula, one from OQMD in space group Cmcm.", "The ground state's moments on protactinium are the spins alone, without the orbital moments that spin–orbit coupling brings. The real moments on protactinium, and their order, may be quite different, or they may vanish."]}, "run_times": {"this_property": ["HSE06 single point with band energies, 2 runs (24 atoms, 18 k-points, bands at 6 k-points, spin-polarised): 11 to 13 min each on 32 vCPUs (Intel Xeon).", "PBEsol+U single point, 2 runs (24 atoms, 6 k-points, spin-polarised): 33 s to 5.3 min each on 4 vCPUs (Intel Xeon).", "PBEsol+U search for the lowest filling of the orbitals (24 atoms, 6 k-points, spin-polarised, light settings): 5.5 min on 4 vCPUs (Intel Xeon).", "Together these used 13 vCPU-hours."]}}